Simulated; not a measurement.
{"formula": "La3Pd", "space_group": "Cmcm", "property": "plasma frequency and Fermi velocity", "method": {"name": "r²SCAN", "program": "The DFT code and BoltzTraP2 26.3.1", "known_error": "In our tests on 28 metals, its plasma frequencies missed the measured ones by 13% in the median and were mostly too high, most of all in the magnets Fe and FeSn, at 1.7 and 2.6 times the measured."}, "notes": ["BoltzTraP2 interpolated the bands from 2615 irreducible k-points. The sums over the Fermi surface are at 300 K, without spin–orbit coupling. The plasma frequency is Drude's, unscreened. All electrons are taken to have one mean free path λ, which isn't calculated. Correlations that make electrons heavier are left out.", "These are the figures of the magnetic order that is given, and can change much with that order."], "caution": "The crystal's structure or ground state is in some doubt; see the notes after the results.", "values": {"plasma_frequency_eV": 2.75, "rms_fermi_velocity_1e5_m_per_s": 2.72, "resistivity_times_mean_free_path_1e-16_ohm_m2": 19.2, "lowest_plasma_frequency_eV": 2.55, "highest_plasma_frequency_eV": 2.88, "resistivity_times_mean_free_path_along_best_axis_1e-16_ohm_m2": 17.5, "resistivity_times_mean_free_path_along_worst_axis_1e-16_ohm_m2": 21.3, "spin_polarisation_of_current_percent": 15}, "structure": {"cell": {"a": 3.966, "b": 12.531, "c": 10.291}, "sites": [["La", "4c", 0, 0.08, 0.25], ["La", "8f", 0, 0.3617, 0.061], ["Pd", "4c", 0, 0.7734, 0.25]], "relaxed_in": "r²SCAN", "starting_structure": "a calculated one from the Alexandria database"}, "ground_state": {"method": "r²SCAN", "program": "dft", "energy_above_hull_meV_per_atom": 23, "magnetic_order": "ferrimagnetic"}, "notes_on_the_results": {"notes": ["The plasma frequency is 2.88 eV along a, 2.79 along c and 2.55 along b, with a root mean square of 2.75.", "The resistivity times λ is 17.5 × 10⁻¹⁶ Ω m² along a, 19.1 along c and 21.3 along b, with a harmonic mean of 19.2.", "The mean plasma frequency is 2.08 eV for the majority spin and 1.79 eV for the minority spin, which add in squares. In these sums the two spins have 0.67 and 0.57 states per eV and atom, with root-mean-square velocities of 2.82 and 2.61 × 10⁵ m/s. With one relaxation time, the current's spin polarisation is 15%, in favour of the majority spin.", "The remaining notes are on the crystal's structure and ground state.", "Another structure of this formula, one built by analogy with a form of La₃Ni, in space group Pnma, lies 15 meV per atom below the crystal.", "DFT often gives a metal weak moments that the real one lacks, so this one's may not be real."]}, "run_times": {"this_property": ["r²SCAN single point with band energies, 13 runs (8 atoms, 432 k-points, spin-polarised): from 34 s (bands at 168 k-points) to 2.8 min (bands at 510 k-points) on 16 vCPUs, summing to 15 min.", "BoltzTraP2, band interpolation and Boltzmann transport, 5 runs (8 atoms, 16 bands): from 4 s (66 irreducible k-points) to 47 s (2,615 irreducible k-points) on 4 vCPUs (AMD EPYC), summing to 72 s.", "Together these used 4.1 vCPU-hours."]}}